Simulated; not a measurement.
{"formula": "Pd3Pt4In", "space_group": "C2/m", "property": "plasma frequency and Fermi velocity", "method": {"name": "r²SCAN", "program": "The DFT code and BoltzTraP2 26.3.1", "known_error": "In our tests on 28 metals, its plasma frequencies missed the measured ones by 13% in the median and were mostly too high, most of all in the magnets Fe and FeSn, at 1.7 and 2.6 times the measured."}, "notes": ["BoltzTraP2 interpolated the bands from 10918 irreducible k-points. The sums over the Fermi surface are at 300 K, without spin–orbit coupling. The plasma frequency is Drude's, unscreened. All electrons are taken to have one mean free path λ, which isn't calculated. Correlations that make electrons heavier are left out."], "caution": "The crystal's structure or ground state is in some doubt; see the notes after the results.", "structure": {"cell": {"a": 8.967, "b": 3.937, "c": 7.858, "beta": 115.9}, "sites": [["Pd", "2a", 0, 0, 0], ["Pd", "4i", 0.499, 0, 0.7503], ["Pt", "4i", 0.248, 0, 0.3698], ["Pt", "4i", 0.2519, 0, 0.8785], ["In", "2c", 0, 0, 0.5]], "relaxed_in": "r²SCAN", "starting_structure": "a calculated one from the Alexandria database"}, "values": {"plasma_frequency_eV": 4.5, "rms_fermi_velocity_1e5_m_per_s": 3.38, "resistivity_times_mean_free_path_1e-16_ohm_m2": 9.69, "lowest_plasma_frequency_eV": 4.07, "highest_plasma_frequency_eV": 5.02, "resistivity_times_mean_free_path_along_best_axis_1e-16_ohm_m2": 8.09, "resistivity_times_mean_free_path_along_worst_axis_1e-16_ohm_m2": 11.1}, "ground_state": {"method": "r²SCAN", "program": "dft", "energy_above_hull_meV_per_atom": 26, "magnetic_order": "none"}, "notes_on_the_results": {"notes": ["The plasma frequency is 5.02 eV along b, 4.36 at 20° from c and 4.07 at 20° from the normal to the bc plane, with a root mean square of 4.50. On their own k-mesh, these sums have 1.05 states per eV and atom at the Fermi level.", "The resistivity times λ is 8.09 × 10⁻¹⁶ Ω m² along b, 10.5 at 4° from [10−1] and 11.1 at 12° from [101], with a harmonic mean of 9.69.", "The remaining notes are on the crystal's structure and ground state.", "Another structure of this formula, one from Alexandria in space group I4/mmm, lies 8 meV per atom below the crystal."]}, "run_times": {"this_property": ["r²SCAN single point with band energies, 22 runs (8 atoms, 400 k-points): from 9 s (bands at 163 k-points) to 49 s (bands at 1,092 k-points) on 16 vCPUs, summing to 7.2 min.", "BoltzTraP2, band interpolation and Boltzmann transport, 3 runs (8 atoms, 8 bands): from 9 s (163 irreducible k-points) to 16 s (1,363 irreducible k-points) on 4 vCPUs (AMD EPYC), summing to 35 s.", "BoltzTraP2, band interpolation and Boltzmann transport, 2 runs (8 atoms, 8 bands): 40 s (3,701 irreducible k-points) and 5.3 min (10,918 irreducible k-points) on 32 vCPUs.", "Together these used 5.1 vCPU-hours."]}}